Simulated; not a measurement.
{"formula": "HgZnNiF6", "space_group": "P-31c", "property": "band gap and magnetic moments under pressure", "method": {"name": "r²SCAN+U (U = 2.4 eV on Ni), from cells of slightly less and more volume with the shape and atoms relaxed, at 0 K", "program": "dft", "known_error": "In our tests of r²SCAN on nine mostly stiff crystals without moments, the gap's dE/d ln V was on average 1.0 eV from the measured one and its dE/dP 7 meV per GPa, though a soft crystal's error per GPa can be many times that, and those tests say nothing of a magnet's slopes."}, "notes": ["The slopes leave out spin–orbit coupling, which can change them.", "The remaining notes are on the crystal's structure and ground state.", "In our tests on five chlorides and bromides, the gap in r²SCAN with a U was up to 1.5 eV too narrow. We have tested no fluoride, whose gap may be several eV too narrow.", "r²SCAN+U can choose the wrong magnetic order, or give one to a crystal that really has none."], "caution": "The crystal's structure or ground state is in some doubt; see the notes after the results.", "values": {"gap_slope_with_pressure_meV_per_GPa": 20.9, "gap_slope_with_log_volume_eV": -1.8, "least_direct_gap_slope_with_log_volume_eV": -1.84, "log_moment_slope_with_log_volume": -0.01, "hydrostatic_bulk_modulus_GPa": 86.1}, "structure": {"cell": {"a": 5.277, "c": 9.729}, "sites": [["Hg", "2b", 0, 0, 0], ["Zn", "2c", "1/3", "2/3", 0.25], ["Ni", "2d", "2/3", "1/3", 0.25], ["F", "12i", 0.0032, 0.3599, 0.6384]], "relaxed_in": "r²SCAN+U (U = 2.4 eV on Ni)", "starting_structure": "a calculated one from the Alexandria database"}, "ground_state": {"method": "r²SCAN+U", "program": "dft", "energy_above_hull_meV_per_atom": 22, "band_gap_eV": 2.5, "band_gap_with_spin_orbit_eV": 2.45, "magnetic_order": "antiferromagnetic", "kind_of_order_is_decided_in_this_method": false}, "notes_on_the_results": {"notes": ["With 2% less and more volume (steps of 0.02 in ln V), and the shape and atoms relaxed, in the same magnetic order, the pressure changes by +1.78 and −1.66 GPa, which is a bulk modulus of 86.1 GPa. Each 1% of volume changes a by 0.14% and c by 0.71%.", "The r²SCAN+U gap changes by +33 meV when squeezed and by −39 meV when stretched, so dE/d ln V is −1.80 eV and dE/dP is 20.9 meV per GPa.", "The least direct gap changes by +34 meV when squeezed and by −40 meV when stretched, so its dE/d ln V is −1.84 eV and its dE/dP is 21.3 meV per GPa.", "The integral of the spin density's size, which is 0.23 μB per atom, changes by +0.02% when squeezed and by −0.02% when stretched, so d ln m/d ln V is −0.01.", "The remaining notes are on the crystal's structure and ground state.", "The magnetic order is undecided, since the lowest states are too close to rank with confidence.", "The gap depends on the order: in r²SCAN+U and on the same k-points, another state, with a net moment of 2.0 μB per formula unit, has a gap that is 0.05 eV narrower."]}, "run_times": {"this_property": ["r²SCAN+U relaxation in a fixed cell, 5 runs (18 atoms, 196 k-points, spin-polarised): from 21 s (1 step) to 2.0 min (4 steps) on 16 vCPUs (Intel Xeon), summing to 4.2 min.", "r²SCAN+U single point with band energies, 3 runs (18 atoms, 196 k-points, bands at 32 k-points, spin-polarised): 10 s each on 16 vCPUs (AMD EPYC), summing to 30 s.", "Together these used 74 vCPU-minutes."]}}